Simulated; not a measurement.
{"step": "Ru(C2H5)Cp(CO)2* → Ru(CH3CH)Cp(CO)2* + H*", "covered_by": "H*, 16 in the cell, or 10.1 a nm²", "abbreviations": {"Cp": "cyclopentadienyl, C5H5"}, "face": "Ru(0001)", "about": "Part of a network of reactions for the thermal atomic layer deposition of Ru on itself. The slab was cut from the crystal at rev-vdW-DF2's lattice (a = 2.711, c = 4.276 Å), and is 6.4 Å thick, with its lowest 50% of atoms held. In rev-vdW-DF2's tests of this slab with Cl, CO and an adatom, a finer k-mesh than the energies' moved an energy of adsorption by up to 0.01 eV (0.5%), a wider cell (where the site was the same) by 0.01 eV (0.6%), and more held layers by 0.07 eV (3.3%), where the percentages are of those energies' mean size.", "method": "Plane-wave PAW DFT in our DFT code. rev-vdW-DF2 made the structures and vibrations, from starts that learned potentials proposed, and r²SCAN+rVV10, optB88-vdW and RPBE are single points on those structures. optB88-vdW is close kin to rev-vdW-DF2, so their agreement shows little. RPBE has no dispersion, so it binds large fragments too weakly, to the slab and to each other. A star marks what is adsorbed. Energies are electronic, with no zero-point energy unless they say so. PET-MAD ran with D3 dispersion. The slab is Ru100, with its lowest 50 atoms held, in a cell of 1.59 nm² by 25 Å, with a dipole correction. Its k-mesh is 2×2 shifted for structures and 3×3 shifted for energies, which are extrapolated from a Gaussian smearing of 0.2 eV. Each energy had a search for lower electronic states. rev-vdW-DF2's also tested for a magnet, and the other methods have spin only where it found one. In a bond or a structure the slab's atoms are marked (s) and the layer's (l), and z is from the slab's highest atom under the layer alone. Atoms count as bonded within 1.22 times the sum of their covalent radii plus 0.1 Å, and hollows of different stacking aren't told apart. Wavenumbers are with the slab held still, so by the reduced mass the stretch of a bond to one of its atoms is too low, by up to about half where that atom is much the lighter. The layer is held still too, so the stretch of a heavy atom's bond to one of its light atoms can be several times too low. The layer's copies are spectators, and whatever the equation names is added to them. Every structure has that same count, which stay whole on the slab but are arranged anew, and its energy is taken against the layer alone, as its own search arranged it, which needn't be the lowest way. What is added can squeeze the spectators into the rest of a small cell, which can cost more than on a wide face at this coverage. Only a metal atom that is added, bare or in a complex, may bond to spectators, and not if one of its ligands is their like. Any other bond to one counts as another species, and so as another step. Whether such a layer would form, or last at a process's temperature, isn't tested here. Each reactant and product is at its lowest found, in a cell of its own with the whole layer. But Ru(C2H5)Cp(CO)2* was sought by landing the free molecule, so a lower form may lie behind a barrier. A path may pass through such a form, and the values still count from the given one.", "the_layer_alone_in_rev-vdW-DF2": {"copies_by_their_bonds": {"H to 3 Ru": 16}}, "search": "The learned potential PET-MAD began 18 scans and 40 guesses with the bonds half made, tried tops in 64 further arrangements of the spectators, and refined the lowest. DFT tried 4 of its lowest paths, and a lower one may exist. Moves between sites, of the spectators too, are taken to be faster than the step.", "known_errors": ["Against 15 barriers of small molecules on Ru, Rh, Ir and NiAl, derived from measurements (three are those of functionals that match molecular beams, one of them RPBE), the mean absolute error was 0.41 eV (46% of the mean size) in rev-vdW-DF2, 0.50 (55%) in r²SCAN+rVV10, 0.35 (39%) in optB88-vdW and 0.16 (18%) in RPBE. On average rev-vdW-DF2 put the 7 from the gas 0.56 eV (77%) too low, the 5 splittings on the surface 0.29 eV (31%) too low and the 3 recombinations 0.28 eV (22%) too high. In rev-vdW-DF2, 29 differences between them of over 0.2 eV (0.87 on average) were 58% off, and 86% had the right sign. So rev-vdW-DF2 missed our pass mark (0.2 eV and 25%, with differences under 50% off and 85% right in sign). RPBE met it. Trends between faces are barely tested. No measured case had a halogen, a precursor or a large ligand, or was on Mo or a silicide.", "In all 26 whole reactions that were checked against tabulated enthalpies (of metal halides, carbonyls and RuO₄), all four methods put the way from the gaseous precursor to the film too far uphill, by a mean 1.6 to 1.9 eV a molecule (47% to 57% of the mean size). Their spread doesn't show this error, and how it's shared among the steps is unknown.", "That check is of clean faces. Among spectators only two values were checked, water's binding among O on Ru and CO's barrier to burning among O on Rh (with 0.44 of a layer, against the measured 0.5), and the mean absolute error was 0.18 eV (20% of the mean size) in rev-vdW-DF2, 0.33 (37%) in r²SCAN+rVV10, 0.18 (21%) in optB88-vdW and 0.27 (30%) in RPBE. These are too few for a pass.", "A lower arrangement may exist. A fragment that is no step's reactant has seldom had such a start.", "Of 161 random states and tops on covered faces, a search twice as long from another seed found one lower by over 0.1 eV for 29 (18%), by 1.12 eV at most, and only a higher one for 25. It found one for 1 of the 2 that had none.", "In 14 random cases with no spin in the narrower cells, VASP's r²SCAN+rVV10 gave the saddles' heights over their two ends within 0.008 eV of this program's on average (1.0% of their mean size), and 0.04 eV at worst."], "outcome": "The top is a saddle that was converged on DFT's forces, with a negative curvature along its mode. DFT relaxations from its two sides gave the structures before and after it. Those could stop at 0.05 eV/Å, so either may be a shelf and no true minimum.", "top_above_the_reactants_eV": {"covered": {"rev-vdW-DF2": 0.37, "r²SCAN+rVV10": 0.35, "optB88-vdW": 0.49, "RPBE": 0.54, "range": "0.19 eV, 43% of their mean size (0.14 eV without RPBE)"}, "clean": {"rev-vdW-DF2": 0.29, "r²SCAN+rVV10": 0.25, "optB88-vdW": 0.35, "RPBE": 0.46}}, "top_above_the_free_molecule_eV": {"covered": {"rev-vdW-DF2": -2.09, "r²SCAN+rVV10": -2.57, "optB88-vdW": -1.89, "RPBE": 0.57, "range": "3.14 eV, 176% of their mean size (0.68 eV without RPBE)", "signs": "differ, but only by RPBE's"}, "clean": {"rev-vdW-DF2": -2.53, "r²SCAN+rVV10": -3.06, "optB88-vdW": -2.29, "RPBE": 0.12}}, "rise_of_the_top_from_the_clean_face_eV": {"rev-vdW-DF2": 0.44, "r²SCAN+rVV10": 0.49, "optB88-vdW": 0.41, "RPBE": 0.45, "range": "0.08 eV, 18% of their mean size (0.08 eV without RPBE)", "signs": "agree"}, "entrance": "PET-MAD pressed the molecule through the layer onto the slab and lifted it off in several ways, and DFT relaxed only the highest point of the lowest one or two, with the height of its centre held and springs that keep its bonds from stretching far, which can raise it. A point whose layer then moved by over 0.8 Å is passed over, so the easiest way in may be lower. It lay 3.1 Å from the slab, and at -0.30 eV against the free molecule in rev-vdW-DF2. So no clear barrier over the gas was seen, but the potential may hide one further in.", "rates": {"about": "By transition-state theory, at kT/h over the highest in free energy of the top and the two sides, with no tunnelling, diffusion or count of equivalent paths. Where two fragments meet, a constant is per site, and is to be multiplied by both coverages. The adsorbate's atoms vibrate harmonically on a rigid slab, with imaginary modes and those under 50 cm⁻¹ raised to that, which understates the entropy of what is loosely bound. They leave out the layer's own vibrations and the entropy of its arrangements. The products apart have no energy here, so no rise to them is counted.", "°C": [200, 300, 400], "forward": {"rev-vdW-DF2_zero_point_change_to_the_top_eV": -0.15, "rev-vdW-DF2_prefactor_over_the_top_at_300_°C_per_s": "1.7e+12", "log10_rate_constant_per_s": {"rev-vdW-DF2": [9.8, 10.2, 10.6], "r²SCAN+rVV10": [10.0, 10.4, 10.7], "optB88-vdW": [8.5, 9.2, 9.7], "RPBE": [8.0, 8.8, 9.3], "range": [2.0, 1.6, 1.4], "range_without_RPBE": [1.5, 1.2, 1.0]}}, "from_the_gas": {"about": "Of an ideal gas that is trapped at every collision, and then either leaves or takes this step, on 15 sites a nm². It assumes a free way to where the path begins, which may be a ready hole in the layer, so the real chance may be orders of magnitude lower.", "collisions_per_site_and_s_at_10_Pa": [5100.0, 4600.0, 4300.0], "log10_chance_per_collision_if_the_way_in_is_free": {"rev-vdW-DF2": [0.0, 0.0, 0.0], "r²SCAN+rVV10": [0.0, 0.0, 0.0], "optB88-vdW": [0.0, 0.0, 0.0], "RPBE": [-11.6, -10.7, -10.0], "range": [11.6, 10.7, 10.0], "range_without_RPBE": [0.0, 0.0, 0.0]}}}, "in_rev-vdW-DF2": {"apart": {"Ru(C2H5)Cp(CO)2*": "Ru to 3 Ru; C to 3 Ru; O to 1 Ru; C to 1 Ru", "H*": "H to 3 Ru"}, "along_the_path": {"before": {"eV_against_the_top_on_the_structures_mesh": -0.25, "parting_C2–H4_Å": 1.1, "bonded": "Ru to 3 Ru; C to 3 Ru; O to 1 Ru; C to 1 Ru"}, "top": {"eV_against_the_top_on_the_structures_mesh": 0.0, "parting_C2–H4_Å": 1.48, "bonded": "Ru to 3 Ru; C to 1 Ru (×2); H to 2 Ru; C to 3 Ru; O to 1 Ru"}, "after": {"eV_against_the_top_on_the_structures_mesh": -0.72, "parting_C2–H4_Å": 2.5, "bonded": "Ru to 3 Ru; C to 2 Ru; H to 3 Ru; C to 3 Ru (×2); O to 1 Ru"}}, "at_the_top": {"bonds_to_the_slab_Å": {"Ru1–Ru(s)": [2.73, 2.77, 2.77], "C2–Ru(s)": [2.24], "H4–Ru(s)": [1.74, 1.99], "C19–Ru(s)": [2.1, 2.12, 2.19], "O20–Ru(s)": [2.17], "C21–Ru(s)": [1.94]}, "own_bonds_Å": {"Ru1–C2": 2.17, "C2–C5": 1.52, "Ru1–C9": 2.24, "Ru1–C11": 2.29, "C9–C11": 1.43, "Ru1–C13": 2.31, "C11–C13": 1.42, "Ru1–C15": 2.25, "C13–C15": 1.43, "Ru1–C17": 2.22, "C9–C17": 1.43, "C15–C17": 1.43, "Ru1–C19": 2.05, "C19–O20": 1.27, "Ru1–C21": 2.19, "C21–O22": 1.19}, "bader_charge_e": -0.73, "bader_charges_e": {"Ru1": 0.65, "C2": -0.26, "C5": 0.03, "C9": -0.09, "C11": -0.08, "C13": -0.1, "C15": -0.08, "C17": -0.09, "C19": 0.32, "O20": -1.05, "C21": 0.68, "O22": -1.12}, "work_function_eV": {"the_layer_alone": 5.28, "with_it": 4.38}, "wavenumbers_cm-1": "610i 51 67 72 82 112 129 139 161 177 198 223 266 280 287 315 321 326 327 358 374 393 424 456 515 536 561 570 572 803 812 813 822 848 909 919 948 980 993 996 1010 1028 1044 1048 1108 1243 1253 1335 1340 1344 1357 1403 1411 1429 1436 1553 1709 2922 2952 2970 3019 3132 3141 3146 3158 3169", "to_the_nearest_spectators_Å": ["H14–H(l) 2.41", "H16–H(l) 2.81", "H3–H(l) 2.85"], "structure_Å": "Ru1 0.00 0.00 2.34; C2 2.11 0.50 2.42; H3 2.71 -0.41 2.55; H4 2.94 1.11 1.36; C5 2.52 1.56 3.43; H6 1.98 2.51 3.30; H7 3.60 1.77 3.34; H8 2.35 1.19 4.45; C9 -0.01 -0.49 4.52; H10 0.89 -0.82 5.03; C11 -0.98 -1.35 3.92; H12 -0.92 -2.43 3.86; C13 -2.01 -0.54 3.35; H14 -2.89 -0.90 2.82; C15 -1.67 0.82 3.60; H16 -2.24 1.69 3.26; C17 -0.45 0.87 4.34; H18 0.05 1.77 4.69; C19 0.02 1.84 1.44; O20 0.01 2.95 2.05; C21 0.90 -1.94 1.85; O22 1.43 -2.66 2.64; Ru(s) 0.26 -1.50 0.07; Ru(s) -1.15 0.88 -0.01; Ru(s) 1.61 0.89 0.27; Ru(s) 4.33 0.92 -0.05; Ru(s) 0.25 3.32 -0.07; H(l) -3.80 -2.22 1.03; H(l) -3.78 2.44 1.04; H(l) 4.31 -2.24 1.06"}}, "notes": ["Past the top further bonds part, to give Ru(CH3CH)Cp(CO)* + CO* + H*, so the path doesn't end at the equation's products."], "run_times": ["a search for a fragment's layers with the learned potential PET-MAD (138 atoms): 2,236 s on 16 vCPUs (AMD EPYC).", "anneals by molecular dynamics, and relaxations with a learned potential, and not DFT (116 atoms): 110 s on one shared H100.", "relaxations with a learned potential, and not DFT (116 atoms): 1 s on one shared H100.", "rev-vdW-DF2 relaxation of a slab in our DFT code, 5 runs (116 atoms): 65 to 122 s each on 16 vCPUs (AMD EPYC).", "rev-vdW-DF2 single point on a slab in our DFT code, with a search for lower electronic states, 4 runs (116 to 138 atoms): 39 to 1,698 s each on 16 vCPUs (AMD EPYC, Intel Xeon).", "a search for a fragment's poses with the learned potential PET-MAD (122 atoms): 853 s on 16 vCPUs (AMD EPYC).", "a search for a step's saddles with the learned potential PET-MAD, 2 runs (122 to 138 atoms): 902 to 1,790 s each on 16 vCPUs (AMD EPYC).", "a search for a fragment's poses among spectators with the learned potential PET-MAD (138 atoms): 1,581 s on 16 vCPUs (AMD EPYC).", "rev-vdW-DF2 search for a saddle and its ends in our DFT code, with the learned potential PET-MAD choosing the steps (138 atoms): 10,134 s on 16 vCPUs (Intel Xeon).", "r²SCAN+rVV10 single point on a slab in our DFT code, with a search for lower electronic states, 2 runs (116 to 138 atoms): 365 to 1,026 s each on 16 vCPUs (AMD EPYC, Intel Xeon).", "optB88-vdW single point on a slab in our DFT code, with a search for lower electronic states, 2 runs (116 to 138 atoms): 90 to 278 s each on 16 vCPUs (AMD EPYC, Intel Xeon).", "RPBE single point on a slab in our DFT code, with a search for lower electronic states, 2 runs (116 to 138 atoms): 61 to 99 s each on 16 vCPUs (AMD EPYC).", "rev-vdW-DF2 force constants of an adsorbate by finite differences in our DFT code, 4 runs (138 atoms): 2,928 to 3,968 s each on 16 vCPUs (Intel Xeon)."]}